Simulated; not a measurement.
{"series": "Single impacts of H at 5 eV on Si₀.₅Ge₀.₅(100)-(2×1), with one Cl on each dimer atom, along the normal", "what_changes": "the aim", "about": "These values are gathered from the members' own records, and the series may have further members that aren't given here. A pair of members is compared in the methods that have both. The methods disagree on it if two put it in opposite orders, each by more than any stated margin, and it's otherwise too close to tell if one is within that margin. Signs are counted likewise. A percentage is null where the mean size is within the margin. Agreement between methods doesn't show that they're right.", "quantities": [{"quantity": "the share of its energy that the projectile takes away, in %", "methods_and_checks": ["Each value is from one trajectory of a neutral atom into a slab at rest, by Born–Oppenheimer dynamics in VASP in the functional that is named. It hasn't been checked against measurements. The periodic cells are small, which can change what leaves and the damage. Such cells were tested against much larger ones with Ar, on a learned potential. Where either cell lost an atom off its top, both lost as many in about 70%. The counts of broken bonds differed by 28% of their mean. Bonds are judged by distance."], "members": [{"member": "a point 0.1 Å from the highest Si atom", "note": "Nothing else leaves within 104 fs. No bond is left broken or new. Its own record lists a doubt."}, {"member": "point 1 of an evenly scattered sequence", "note": "In r²SCAN: The H is reflected, and keeps 4.84 eV (96.9% of its energy). Nothing else leaves within 87 fs. No bond is left broken or new.", "r²SCAN": 96.9}]}, {"quantity": "the projectile's greatest depth beneath the host's highest atom, in Å", "methods_and_checks": ["Each value is from one trajectory of a neutral atom into a slab at rest, by Born–Oppenheimer dynamics in VASP in the functional that is named. It hasn't been checked against measurements."], "members": [{"member": "a point 0.1 Å from the highest Si atom", "note": "Its own record lists a doubt.", "r²SCAN": -2.09}, {"member": "point 1 of an evenly scattered sequence", "r²SCAN": -2.77}]}, {"quantity": "the greatest kinetic energy of any of the slab's atoms, in eV", "methods_and_checks": ["Each value is from one trajectory of a neutral atom into a slab at rest, by Born–Oppenheimer dynamics in VASP in the functional that is named. It hasn't been checked against measurements."], "members": [{"member": "a point 0.1 Å from the highest Si atom", "note": "Its own record lists a doubt.", "r²SCAN": 0.23}, {"member": "point 1 of an evenly scattered sequence", "r²SCAN": 0.12}]}, {"quantity": "the potential energy at the step with the greatest force on the projectile, in eV", "methods_and_checks": ["Single points in VASP on structures from one r²SCAN trajectory for each member, counted from the slab at rest and the projectile far away. All the methods share those structures, and what an impact leaves is partly chance, so their agreement doesn't make a jump between members a trend. No such energy has been checked against a measurement."], "members": [{"member": "a point 0.1 Å from the highest Si atom", "note": "Its own record lists a doubt.", "r²SCAN": 2.98, "r²SCAN+rVV10": 2.93, "PBEsol": 2.66, "RPBE": 3.02, "HSE06": 3.1}, {"member": "point 1 of an evenly scattered sequence", "r²SCAN": 3.41, "r²SCAN+rVV10": 3.38, "PBEsol": 3.22, "RPBE": 3.53}], "agreement": {"margin": 0.2, "all methods": {"on_each_member's_sign": {"agree": 2, "disagree": 0}, "on_each_pair's_order": {"agree": 1, "disagree": 0}}, "r²SCAN+rVV10 against r²SCAN": {"on_each_member's_sign": {"agree": 2, "disagree": 0}, "on_each_pair's_order": {"agree": 1, "disagree": 0}, "mean_difference": -0.04, "mean_absolute_difference_as_percent_of_the_mean_size": 1.3, "mean_absolute_difference_in_changes_between_members_as_percent_of_their_mean_size": 4.7}, "PBEsol against r²SCAN": {"on_each_member's_sign": {"agree": 2, "disagree": 0}, "on_each_pair's_order": {"agree": 1, "disagree": 0}, "mean_difference": -0.255, "mean_absolute_difference_as_percent_of_the_mean_size": 8.0, "mean_absolute_difference_in_changes_between_members_as_percent_of_their_mean_size": 30.2}, "RPBE against r²SCAN": {"on_each_member's_sign": {"agree": 2, "disagree": 0}, "on_each_pair's_order": {"agree": 1, "disagree": 0}, "mean_difference": 0.08, "mean_absolute_difference_as_percent_of_the_mean_size": 2.5, "mean_absolute_difference_in_changes_between_members_as_percent_of_their_mean_size": 18.6}}}]}